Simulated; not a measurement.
{"formula": "CaZrO3", "space_group": "Pnma", "property": "barrier to an ion's migration", "of": {"ion": "O", "charge": -2, "mechanism": "vacancy", "path": "the easiest"}, "method": {"name": "HSE06 in a supercell, on paths from nudged elastic bands in the learned potential PET-MAD", "program": "The DFT code, with UPET 0.3.1 and ASE 3.30 for the paths", "known_error": "In our tests on 21 barriers of charged defects in insulators, nearly all of them vacancies, HSE06 missed the measured one by 0.16 eV on average and was too low in 17, where r²SCAN missed by 0.13 eV."}, "notes": ["The barrier is the least energy, above the lowest form of one isolated vacancy, at which the hops that were found join into an endless path. The energy to make the vacancy, its binding to other defects, and zero-point motion are left out.", "The supercell has 80 atoms and repeats every 11.2 Å, with the crystal's lattice held. The vacancy is made by removing O²⁻, against a uniform background charge, so no polaron goes with it. The lattice is r²SCAN's, and HSE06's own could give another barrier. The potential has no notion of charge, so its own energies may be those of another charge.", "The potential's own values come from structures that the learned potential PET-MAD relaxed and DFT didn't. The potential was trained on r²SCAN, and has no notion of charge.", "HSE06 samples the supercell's whole zone with one special k-point.", "An element's sites are numbered in the order in which the structure lists them.", "Fixed settings of the search for hops, unless a run says otherwise: BFGS relaxes the defect's forms to 0.015 eV/Å or for 150 steps, whichever comes first. A band starts with 5 to 9 images between its ends, and has springs of 1 eV/Å² and the improved tangent. FIRE moves it to 0.3 eV/Å or for 25 steps, and then, with its top image climbing and looser limits for the others, to 0.04 eV/Å or for 80 steps. A band that passes a resting place is split there. A top image that hasn't settled is then moved on its own, by BFGS. A hop is given up if its ends relax to other places, if over 0.12 eV/Å is left on its top image, or if an atom jumps over 2.2 Å between images. In a larger cell BFGS relaxes each form and saddle to 0.01 eV/Å or for 110 steps, with a saddle kept from moving along its band. Any band still running 120 minutes into the search is stopped, and so is any relaxation at 180 minutes.", "Fixed settings of DFT's correction of a hop: it takes up to 10 quasi-Newton steps, which start from the potential's force constants and move no atom over 0.2 Å. They end once the next is predicted to change the energy by under 0.02 eV, or 0.06 after the last that is allowed, and that change is added. A saddle whose first forces reach 0.15 eV/Å (rms) is also tested by a step off it, if any step is left. HSE06 takes its own such steps after the semilocal functional's, from that one's geometry and force constants wherever it has settled the cell.", "The remaining notes are on the crystal's structure and ground state.", "The gap in r²SCAN is typically 20 to 30% too narrow, by our tests."], "caution": "Some of these results are doubtful; see the notes after them.", "structure": {"cell": {"a": 5.77, "b": 8.013, "c": 5.579}, "sites": [["Ca", "4c", 0.0516, 0.25, 0.4861], ["Zr", "4a", 0, 0, 0], ["O", "4c", 0.4583, 0.25, 0.6079], ["O", "8d", 0.2002, 0.5573, 0.6976]], "relaxed_in": "r²SCAN", "starting_structure": "a measured one from the Crystallography Open Database"}, "values": {"barrier_eV": 0.52, "path_crosses_the_crystal": "in the bc plane", "hops_calculated_in_DFT": [{"between": "O1 and O2", "length_Å": 2.92, "saddle_above_the_lowest_form_eV": 0.52}, {"between": "O1 and O2", "length_Å": 2.91, "saddle_above_the_lowest_form_eV": 0.52}, {"between": "O2 and O2", "length_Å": 2.99, "saddle_above_the_lowest_form_eV": 0.59}, {"between": "O2 and O2", "length_Å": 2.94, "direction": "in the ac plane", "saddle_above_the_lowest_form_eV": 0.6}], "energy_above_the_lowest_form_eV": {"O1": 0.0, "O2": 0.01}, "neighbours_of_the_moving_ion": {"at_the_limiting_saddle": "1 Zr at 1.96 Å and 2 Ca at 2.27 to 2.31 Å", "nearest_other_atom_there": "O at 2.74 Å", "nearest_Zr_there_had_they_not_moved": "1.80 Å", "nearest_Zr_when_it_is_on_its_lattice_site": "2 at 2.10 Å"}, "by_the_learned_potential_alone": {"barrier_without_size_correction_eV": 0.83, "energies_along_the_limiting_hop_without_size_correction_eV": [0.04, 0.14, 0.58, 0.83, 0.52, 0.32, 0.01], "limiting_hop_bows_by_Å": 0.3}}, "ground_state": {"method": "r²SCAN", "program": "dft", "energy_above_hull_meV_per_atom": 0, "magnetic_order": "none"}, "notes_on_the_results": {"notes": ["As the potential relaxes it in this supercell, without DFT, the vacancy is lowest at O2. It is 0.03 eV higher at O1.", "The barrier isn't corrected for the strain between the defect and its periodic copies, which is often worth 0.1 eV. The potential's correction, from a cell of 320 atoms (16.1 Å), wasn't applied, since the potential is too far from HSE06 here. By a sum over point charges, the charge's interaction with its copies makes the barrier too high by about 0.5 eV divided by the static permittivity, which wasn't calculated.", "For comparison, r²SCAN by the DFT code puts the limiting saddle 0.55 eV above the same form of the vacancy, in the same supercell, where HSE06 has 0.52.", "On the vacancy as r²SCAN had relaxed it, HSE06 found forces of 0.10 eV/Å (rms), and took 1 step, which moved atoms by up to 0.03 Å. On the saddle as r²SCAN had relaxed it, HSE06 found forces of 0.10 eV/Å (rms), and took 1 step, which moved atoms by up to 0.03 Å.", "HSE06's barrier was sought only for the easiest path. In the semilocal functional, the easiest path takes 0.55 eV, and joining hops into one network in all three directions takes 0.63 eV, by a calculation that rests partly on structures which only the potential relaxed.", "In the supercell the potential has 0.83 eV for the saddle that limits its own easiest path, and on the same structures, with no atom moved, a second potential, PET-OMat, has 0.67 eV.", "The search follows a limited number of forms and hops, and can miss a lower path. Of 14 candidate hops, 9 were followed to a saddle.", "The remaining notes are on the crystal's structure and ground state.", "Learned potentials relaxed some other structures of this formula and put them higher, and DFT didn't calculate them, so one may still be lower."]}, "run_times": {"this_property": ["HSE06 single point, 13 runs: from 27 s (20 atoms, 18 k-points) to 4.0 min (79 atoms, 1 k-point, charged cell) on 16 vCPUs (AMD EPYC), summing to 37 min.", "r²SCAN single point, 21 runs: from 8 s (20 atoms, 18 k-points) to 43 s (79 atoms, 1 k-point, charged cell) on 4 vCPUs (AMD EPYC), summing to 12 min.", "The learned potential PET-MAD, relaxations and nudged elastic bands for a vacancy's hops (79 atoms, at least 9 paths, minima and saddles relaxed again with 319 atoms): 8.6 min on 16 vCPUs (AMD EPYC).", "The learned potential PET-MAD, finite-difference Hessian to precondition DFT's steps, 6 runs (79 atoms): 48 to 56 s each on 4 vCPUs (Intel Xeon), summing to 5.1 min.", "Together these used 13 vCPU-hours."]}}